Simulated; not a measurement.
{"layers_of": "HfCp", "formula": "HfC5H5", "series": "Only the coverage changes.", "abbreviations": {"Cp": "cyclopentadienyl, C5H5"}, "face": "HfSi(210)", "about": "Part of a network of reactions for the thermal atomic layer deposition of HfSi on itself. The slab was cut from the crystal at rev-vdW-DF2's lattice (a = 6.878, b = 3.778, c = 5.234 Å), and is 6.0 Å thick, with its lowest 42% of atoms held and Si outermost. In rev-vdW-DF2 it had the lowest surface energy of 39 endings of 9 low-index faces that aren't polar, each in its smallest cell, at chemical potentials midway between those of the film's equilibria with its two neighbouring solids. In rev-vdW-DF2's tests of this slab with Cl, CO and an adatom, a finer k-mesh than the energies' moved an energy of adsorption by up to 0.004 eV (0.2%), a wider cell (where the site was the same) by 0.009 eV (0.5%), and more held layers by 0.07 eV (4.1%), where the percentages are of those energies' mean size.", "method": "Plane-wave PAW DFT in our DFT code. rev-vdW-DF2 made the structures and vibrations, from starts that learned potentials proposed, and r²SCAN+rVV10, optB88-vdW and RPBE are single points on those structures. optB88-vdW is close kin to rev-vdW-DF2, so their agreement shows little. RPBE has no dispersion, so it binds large fragments too weakly, to the slab and to each other. A star marks what is adsorbed. Energies are electronic, with no zero-point energy unless they say so. PET-MAD ran with D3 dispersion. The slab is Hf48Si48, with its lowest 40 atoms held, in a cell of 2.14 nm² by 25 Å, with a dipole correction. Its k-mesh is 2×2 shifted for structures and 2×2 shifted for energies, which are extrapolated from a Gaussian smearing of 0.2 eV. Each energy had a search for lower electronic states. rev-vdW-DF2's also tested for a magnet, and the other methods have spin only where it found one. Each layer is the lowest that was found with every copy whole and touching the slab, and with no atom of the slab over about 1.8 Å from its site. It has to repeat with the cell, so an order that doesn't fit is missed. Copies may not come within bonding distance, of about 1.25 single bonds, except by metal, Si or B atoms, or as bare P. Nothing here tests a layer against breaking up, or against a compound of the film. The cell holds only a few copies, and some counts can't pack evenly in it. So where the binding jumps, and by how much, depends on the cell as well as on the ligand. ", "known_errors": ["Against 9 binding energies of H, O and small molecules on Ru, Rh and Ir, derived from measurements, the mean absolute error was 0.33 eV (29% of the mean size) in rev-vdW-DF2, 0.49 (43%) in r²SCAN+rVV10, 0.33 (29%) in optB88-vdW and 0.29 (25%) in RPBE. In rev-vdW-DF2, all of them were too strong. RPBE's error is mostly that of NH₃ and two alkanes, which it binds too weakly or not at all. In rev-vdW-DF2, 7 differences between them of over 0.2 eV (0.61 on average) were 25% off, and 100% had the right sign. So rev-vdW-DF2 missed our pass mark (0.2 eV and 25%, with differences under 50% off and 85% right in sign). Trends between faces are barely tested. No measured case had a halogen, a precursor or a large ligand, or was on Mo or a compound.", "Against the 7 densest layers seen in vacuum on Ru and Rh, the mean absolute error was 0.10 of a layer (17% of the mean size) in rev-vdW-DF2, 0.14 (23%) in r²SCAN+rVV10, 0.10 (17%) in optB88-vdW and 0.08 (14%) in RPBE. Ours end where one more molecule binds by under 30 kT, partly at assumed temperatures, and Cl's and Br's were 56% and 31% too dense in rev-vdW-DF2, though slow sticking may limit the measured ones. Against 2 measured falls of binding with coverage on Ru, the mean absolute error was 0.18 eV (41% of the mean size) in rev-vdW-DF2, 0.15 (34%) in r²SCAN+rVV10, 0.18 (40%) in optB88-vdW and 0.07 (16%) in RPBE. So rev-vdW-DF2 met our pass mark (20% in the layers, and 0.2 eV and 50% in the falls). No measured case was of a large ligand, or on Mo or a compound.", "For 42 random fragments and faces, a search twice as long from another seed differed by 0.010 eV a copy on average over 216 counts (4% of their mean change with coverage), and 0.24 at worst, where no atom of the slab had moved by over 0.8 Å. Where one had, it was 0.037 eV a copy on average over 69 counts (11% of their mean change with coverage), and 0.23 at worst.", "In 54 random cases with no spin in the narrower cells, VASP's r²SCAN+rVV10 gave the changes in a copy's mean energy with coverage within 0.011 eV of this program's on average (2.4% of their mean size), and 0.05 eV at worst."], "search": "At each count the learned potential PET-MAD began 48 to 128 relaxations, of ordered and random arrangements and of changes to the lowest. Another learned potential also ranked the lowest, with short anneals. DFT relaxed up to 5 of each count, and a lower one may exist.", "reaction": "Hf(solid) + 5 CH4(g) → Hf(Cp)* + 7.5 H2(g)", "how_to_read": "A further copy's energy is the mean for those added since the row before. Structures have z from the clean slab's highest atom, and leave out H. Distances between copies leave out H.", "clean_face_in_rev-vdW-DF2": {"sides_Å": [[14.63, 0.0], [-0.35, 14.62]], "repeats_of_its_smallest_cell": 4, "work_function_eV": 4.4, "highest_atoms_Å": "Si 10.77 12.05 -0.69; Si 7.38 1.08 -0.69; Si -0.11 8.39 -0.69; Si 3.64 4.73 -0.69; Si 6.34 9.23 -0.69; Si 2.60 12.89 -0.69; Si 10.09 5.58 -0.69; Si 13.83 1.92 -0.69; Hf 8.20 11.19 -0.87; Hf 4.81 0.22 -0.87; Hf 11.95 7.53 -0.87; Hf 1.07 3.88 -0.87; Hf 12.68 13.96 -0.87; Hf 9.29 2.99 -0.87; Hf 1.80 10.30 -0.87; Hf 5.55 6.64 -0.87; Hf 9.39 14.30 -0.43; Hf 6.00 3.34 -0.43; Hf 13.14 10.65 -0.43; Hf 2.26 6.99 -0.43; Hf 4.89 11.56 -0.43; Hf 1.49 0.60 -0.43; Hf 8.63 7.91 -0.43; Hf 12.38 4.25 -0.43; Si 6.81 13.37 0.00; Si 3.41 2.41 0.00; Si 10.55 9.72 0.00; Si 14.30 6.06 0.00; Si 11.51 1.64 0.00; Si 7.76 5.30 0.00; Si 0.27 12.61 0.00; Si 4.02 8.95 0.00"}, "layers": [{"copies": 1, "per_nm²": 0.5, "each_further_copy_eV": {"rev-vdW-DF2": 4.37, "r²SCAN+rVV10": 5.0, "optB88-vdW": 4.38, "RPBE": 5.69, "range": "1.32 eV, 27% of their mean size (0.63 eV without RPBE)", "signs": "agree"}, "in_rev-vdW-DF2": {"copies_by_their_bonds": {"Hf to 4 Hf and 2 Si": 1}, "bonds_to_the_slab_Å": {"Hf–Hf": "3.14 to 3.78", "Hf–Si": "2.54 to 2.81"}, "mean_bader_charge_e": 0.55, "work_function_eV": 4.03, "largest_move_of_a_slab_atom_Å": 0.41, "structure_Å": "Hf 7.31 15.85 1.41; C 6.26 15.50 3.67; C 5.28 16.13 2.86; C 5.78 17.42 2.49; C 7.04 17.60 3.14; C 7.34 16.42 3.85"}}, {"copies": 3, "per_nm²": 1.4, "each_further_copy_eV": {"rev-vdW-DF2": 4.2, "r²SCAN+rVV10": 4.75, "optB88-vdW": 4.21, "RPBE": 5.86, "range": "1.66 eV, 35% of their mean size (0.55 eV without RPBE)", "signs": "agree"}, "mean_of_all_copies_eV": {"rev-vdW-DF2": 4.26, "r²SCAN+rVV10": 4.83, "optB88-vdW": 4.27, "RPBE": 5.8}, "in_rev-vdW-DF2": {"copies_by_their_bonds": {"C to 1 Hf; H to 1 Hf; Hf to 3 Hf and 2 Si": 1, "C to 1 Hf; Hf to 3 Hf and 2 Si": 1, "C to 1 Hf; H to 1 Hf; Hf to 2 Hf and 1 Si": 1}, "bonds_to_the_slab_Å": {"C–Hf": "2.58 to 2.68", "Hf–Hf": "3.15 to 3.78", "Hf–Si": "2.58 to 2.92", "H–Hf": "2.25 to 2.29"}, "to_the_nearest_other_copy_Å": "2.48 to 2.57", "contacts_of_bonding_length_between_copies": {"Hf–Hf": 2, "C–Hf": 2, "H–Hf": 1}, "mean_bader_charge_e": 0.28, "work_function_eV": 3.56, "largest_move_of_a_slab_atom_Å": 0.28, "structure_Å": "Hf 6.51 9.32 1.67; C 6.44 7.91 3.74; C 6.95 7.13 2.68; C 8.22 7.70 2.27; C 8.49 8.79 3.17; C 7.40 8.93 4.04; Hf 10.13 11.81 1.61; C 9.03 13.15 3.14; C 9.89 12.36 4.01; C 11.23 12.70 3.74; C 11.28 13.69 2.74; C 9.93 13.99 2.31; Hf 6.97 12.25 2.08; C 5.81 11.88 4.18; C 5.49 13.24 3.91; C 4.75 13.32 2.72; C 4.60 11.99 2.18; C 5.27 11.06 3.10"}}, {"copies": 4, "per_nm²": 1.9, "each_further_copy_eV": {"rev-vdW-DF2": 4.38, "r²SCAN+rVV10": 5.12, "optB88-vdW": 4.24, "RPBE": 5.43, "range": "1.19 eV, 25% of their mean size (0.88 eV without RPBE)", "signs": "agree"}, "mean_of_all_copies_eV": {"rev-vdW-DF2": 4.29, "r²SCAN+rVV10": 4.9, "optB88-vdW": 4.26, "RPBE": 5.71}, "in_rev-vdW-DF2": {"copies_by_their_bonds": {"C to 1 Hf; Hf to 3 Hf and 2 Si": 1, "C to 1 Hf; Hf to 4 Hf and 2 Si": 1, "Hf to 4 Hf and 2 Si": 1, "Hf to 2 Hf and 1 Si": 1}, "bonds_to_the_slab_Å": {"C–Hf": "2.78 to 2.84", "Hf–Hf": "3.07 to 3.74", "Hf–Si": "2.54 to 3.06"}, "to_the_nearest_other_copy_Å": "3.16 to 3.57", "contacts_of_bonding_length_between_copies": {"Hf–Hf": 2}, "mean_bader_charge_e": 0.35, "work_function_eV": 3.71, "largest_move_of_a_slab_atom_Å": 0.41, "structure_Å": "Hf -0.38 2.32 1.49; C -0.65 1.28 3.78; C -0.19 0.27 2.90; C 1.11 0.66 2.42; C 1.47 1.86 3.12; C 0.37 2.27 3.91; Hf 10.99 12.20 1.42; C 8.96 12.44 2.88; C 9.98 11.90 3.70; C 11.01 12.88 3.83; C 10.63 14.02 3.09; C 9.38 13.74 2.46; Hf 3.54 4.62 1.52; C 5.72 4.04 2.56; C 5.53 5.43 2.84; C 4.41 5.55 3.70; C 3.91 4.24 3.98; C 4.74 3.31 3.29; Hf 15.13 5.29 2.11; C 13.93 5.77 4.23; C 15.32 6.00 4.48; C 15.71 7.14 3.72; C 14.57 7.61 3.01; C 13.47 6.76 3.33"}}, {"copies": 5, "per_nm²": 2.3, "each_further_copy_eV": {"rev-vdW-DF2": 4.37, "r²SCAN+rVV10": 4.92, "optB88-vdW": 4.45, "RPBE": 6.62, "range": "2.25 eV, 44% of their mean size (0.55 eV without RPBE)", "signs": "agree"}, "mean_of_all_copies_eV": {"rev-vdW-DF2": 4.31, "r²SCAN+rVV10": 4.91, "optB88-vdW": 4.3, "RPBE": 5.89}, "in_rev-vdW-DF2": {"copies_by_their_bonds": {"C to 1 Hf; H to 1 Hf; Hf to 3 Hf and 2 Si": 2, "C to 1 Hf; H to 1 Hf; Hf to 2 Hf and 2 Si": 1, "Hf to 1 Hf and 2 Si": 1, "C to 1 Hf; H to 1 Hf; Hf to 2 Hf and 1 Si": 1}, "bonds_to_the_slab_Å": {"C–Hf": "2.62 to 2.76", "Hf–Hf": "2.90 to 3.42", "Hf–Si": "2.56 to 3.06", "H–Hf": "2.28 to 2.33"}, "to_the_nearest_other_copy_Å": "2.52 to 2.63", "contacts_of_bonding_length_between_copies": {"C–Hf": 4, "Hf–Hf": 4, "H–Hf": 2}, "mean_bader_charge_e": 0.3, "work_function_eV": 3.24, "largest_move_of_a_slab_atom_Å": 0.37, "structure_Å": "Hf -0.50 2.15 1.72; C -0.59 0.63 3.76; C -0.08 -0.13 2.69; C 1.16 0.45 2.27; C 1.41 1.59 3.12; C 0.33 1.67 4.05; Hf 6.65 9.69 1.46; C 6.45 8.52 3.74; C 7.04 7.63 2.83; C 8.23 8.25 2.28; C 8.39 9.57 2.96; C 7.24 9.69 3.85; Hf 9.35 11.54 1.71; C 8.50 13.27 3.30; C 9.22 12.37 4.10; C 10.60 12.41 3.71; C 10.73 13.40 2.71; C 9.43 13.91 2.41; Hf 2.33 3.78 1.87; C 2.35 4.57 4.23; C 3.70 4.32 3.88; C 4.09 5.26 2.89; C 2.97 6.09 2.60; C 1.86 5.64 3.41; Hf 14.30 5.05 2.08; C 11.95 4.73 2.21; C 12.64 3.80 3.12; C 13.15 4.62 4.20; C 12.81 5.98 3.94; C 12.07 6.05 2.75"}}, {"copies": 6, "per_nm²": 2.8, "each_further_copy_eV": {"rev-vdW-DF2": 4.13, "r²SCAN+rVV10": 4.66, "optB88-vdW": 4.05, "RPBE": 5.45, "range": "1.40 eV, 31% of their mean size (0.61 eV without RPBE)", "signs": "agree"}, "mean_of_all_copies_eV": {"rev-vdW-DF2": 4.28, "r²SCAN+rVV10": 4.87, "optB88-vdW": 4.26, "RPBE": 5.82}, "in_rev-vdW-DF2": {"copies_by_their_bonds": {"C to 1 Hf; H to 1 Hf; Hf to 3 Hf and 2 Si": 1, "Hf to 3 Hf and 2 Si": 1, "C to 1 Hf; Hf to 2 Hf and 2 Si": 1, "Hf to 4 Hf and 2 Si": 1, "C to 1 Hf; H to 1 Hf; Hf to 3 Hf and 1 Si": 1, "C to 1 Hf; H to 1 Hf; Hf to 2 Hf and 1 Si": 1}, "bonds_to_the_slab_Å": {"C–Hf": "2.57 to 2.67", "Hf–Hf": "3.05 to 3.76", "Hf–Si": "2.56 to 2.93", "H–Hf": "2.21 to 2.27"}, "to_the_nearest_other_copy_Å": "2.48 to 3.22", "contacts_of_bonding_length_between_copies": {"Hf–Hf": 4, "C–Hf": 3, "H–Hf": 1}, "mean_bader_charge_e": 0.3, "work_function_eV": 3.31, "largest_move_of_a_slab_atom_Å": 0.36, "structure_Å": "Hf 6.55 9.36 1.68; C 6.56 7.96 3.76; C 7.08 7.19 2.69; C 8.32 7.79 2.27; C 8.58 8.89 3.16; C 7.50 9.00 4.05; Hf 14.95 8.32 1.54; C 13.79 10.29 2.49; C 13.21 9.17 3.15; C 14.21 8.56 3.94; C 15.41 9.32 3.80; C 15.15 10.40 2.92; Hf 10.08 11.85 1.62; C 8.97 13.21 3.15; C 9.82 12.41 4.03; C 11.17 12.73 3.77; C 11.24 13.71 2.76; C 9.89 14.03 2.32; Hf 3.28 4.68 1.53; C 2.77 3.49 3.72; C 4.17 3.41 3.56; C 4.71 4.74 3.59; C 3.63 5.64 3.76; C 2.41 4.88 3.81; Hf 14.88 5.15 2.07; C 12.51 4.33 2.31; C 13.33 3.27 2.81; C 13.97 3.74 3.98; C 13.55 5.08 4.22; C 12.64 5.45 3.20; Hf 6.93 12.29 2.09; C 5.77 11.89 4.18; C 5.41 13.24 3.92; C 4.68 13.30 2.72; C 4.57 11.97 2.18; C 5.26 11.05 3.10"}}, {"copies": 7, "per_nm²": 3.3, "each_further_copy_eV": {"rev-vdW-DF2": 3.95, "r²SCAN+rVV10": 4.59, "optB88-vdW": 3.86, "RPBE": 5.96, "range": "2.10 eV, 46% of their mean size (0.73 eV without RPBE)", "signs": "agree"}, "mean_of_all_copies_eV": {"rev-vdW-DF2": 4.23, "r²SCAN+rVV10": 4.83, "optB88-vdW": 4.2, "RPBE": 5.84}, "in_rev-vdW-DF2": {"copies_by_their_bonds": {"Hf to 2 Hf and 2 Si": 2, "C to 1 Hf; H to 1 Hf; Hf to 3 Hf and 2 Si": 2, "Hf to 3 Hf and 2 Si": 1, "C to 1 Hf; H to 1 Hf; Hf to 2 Hf and 1 Si": 1, "Hf to 2 Hf and 1 Si": 1}, "bonds_to_the_slab_Å": {"C–Hf": "2.61 to 2.68", "Hf–Hf": "2.97 to 3.58", "Hf–Si": "2.55 to 3.18", "H–Hf": "2.23 to 2.32"}, "to_the_nearest_other_copy_Å": "2.58 to 3.23", "contacts_of_bonding_length_between_copies": {"Hf–Hf": 6, "H–Hf": 2, "C–Hf": 3}, "mean_bader_charge_e": 0.29, "work_function_eV": 3.21, "largest_move_of_a_slab_atom_Å": 0.32, "structure_Å": "Hf 9.51 11.39 1.82; C 8.74 12.68 3.76; C 9.91 11.93 4.16; C 11.04 12.45 3.48; C 10.61 13.52 2.65; C 9.19 13.69 2.81; Hf 15.00 8.22 1.55; C 14.17 10.29 2.67; C 13.77 9.20 3.49; C 14.94 8.61 4.03; C 16.06 9.33 3.55; C 15.59 10.37 2.71; Hf 3.00 4.70 1.63; C 2.75 4.30 4.13; C 3.97 3.70 3.70; C 4.85 4.74 3.27; C 4.15 5.97 3.41; C 2.87 5.70 3.95; Hf 14.46 5.10 2.08; C 12.09 4.76 2.19; C 12.76 3.80 3.07; C 13.27 4.57 4.19; C 12.92 5.93 4.00; C 12.19 6.06 2.80; Hf -0.56 2.10 1.64; C -0.79 0.60 3.65; C -0.29 -0.19 2.59; C 1.01 0.32 2.23; C 1.32 1.37 3.15; C 0.22 1.55 4.00; Hf 6.66 12.45 2.18; C 4.22 12.42 2.36; C 4.69 11.67 3.48; C 5.37 12.56 4.34; C 5.31 13.87 3.77; C 4.56 13.80 2.58; Hf 6.86 9.60 1.62; C 6.75 8.33 3.85; C 7.21 7.42 2.87; C 8.43 7.92 2.32; C 8.74 9.15 3.03; C 7.68 9.38 3.98"}}, {"copies": 8, "per_nm²": 3.7, "each_further_copy_eV": {"rev-vdW-DF2": 4.09, "r²SCAN+rVV10": 4.8, "optB88-vdW": 3.95, "RPBE": 6.08, "range": "2.13 eV, 45% of their mean size (0.85 eV without RPBE)", "signs": "agree"}, "mean_of_all_copies_eV": {"rev-vdW-DF2": 4.21, "r²SCAN+rVV10": 4.82, "optB88-vdW": 4.17, "RPBE": 5.87}, "in_rev-vdW-DF2": {"copies_by_their_bonds": {"Hf to 2 Hf and 1 Si": 2, "C to 1 Hf; H to 1 Hf; Hf to 3 Hf and 2 Si": 2, "H to 1 Hf; Hf to 4 Hf and 2 Si": 1, "Hf to 4 Hf and 2 Si": 1, "Hf to 1 Hf and 2 Si": 1, "C to 1 Hf; H to 1 Hf; Hf to 2 Hf and 1 Si": 1}, "bonds_to_the_slab_Å": {"C–Hf": "2.59 to 2.80", "Hf–Hf": "3.00 to 3.76", "Hf–Si": "2.55 to 3.13", "H–Hf": "2.21 to 2.33"}, "to_the_nearest_other_copy_Å": "2.54 to 3.29", "contacts_of_bonding_length_between_copies": {"C–Hf": 3, "Hf–Hf": 9, "H–Hf": 3}, "mean_bader_charge_e": 0.3, "work_function_eV": 3.42, "largest_move_of_a_slab_atom_Å": 0.37, "structure_Å": "Hf 7.67 0.84 1.61; C 6.87 3.05 2.41; C 6.32 2.08 3.29; C 7.38 1.50 4.03; C 8.59 2.12 3.62; C 8.29 3.08 2.63; Hf 8.59 12.58 1.94; C 9.16 13.32 4.30; C 9.28 11.90 4.27; C 10.36 11.57 3.41; C 10.90 12.79 2.91; C 10.16 13.86 3.46; Hf 14.67 8.38 1.51; C 13.68 10.36 2.57; C 13.24 9.25 3.36; C 14.38 8.70 4.01; C 15.52 9.48 3.63; C 15.08 10.51 2.77; Hf 2.23 3.70 2.00; C 2.03 4.46 4.39; C 3.38 4.07 4.25; C 4.01 4.95 3.33; C 3.04 5.88 2.88; C 1.78 5.54 3.48; Hf 14.21 5.18 2.13; C 11.87 4.67 2.16; C 12.55 3.76 3.07; C 12.96 4.55 4.21; C 12.56 5.89 3.99; C 11.88 5.97 2.75; Hf -0.52 2.17 1.71; C -0.68 0.57 3.72; C -0.15 -0.15 2.63; C 1.07 0.47 2.21; C 1.31 1.61 3.10; C 0.22 1.62 4.03; Hf 5.54 12.84 2.13; C 3.22 12.69 3.04; C 3.91 11.58 3.60; C 4.89 12.08 4.49; C 4.82 13.50 4.48; C 3.78 13.87 3.58; Hf 6.56 9.82 1.58; C 5.95 8.33 3.52; C 6.50 7.47 2.54; C 7.86 7.84 2.34; C 8.17 8.87 3.27; C 6.99 9.18 3.99"}}, {"copies": 9, "per_nm²": 4.2, "each_further_copy_eV": {"rev-vdW-DF2": 6.18, "r²SCAN+rVV10": 6.72, "optB88-vdW": 6.24, "RPBE": 8.59, "range": "2.41 eV, 35% of their mean size (0.54 eV without RPBE)", "signs": "agree"}, "mean_of_all_copies_eV": {"rev-vdW-DF2": 4.43, "r²SCAN+rVV10": 5.03, "optB88-vdW": 4.4, "RPBE": 6.17}, "in_rev-vdW-DF2": {"copies_by_their_bonds": {"C to 1 Hf; H to 1 Hf; Hf to 2 Hf and 1 Si": 2, "Hf to 3 Hf and 2 Si": 2, "C to 1 Hf; H to 1 Hf; Hf to 3 Hf and 2 Si": 2, "Hf to 1 Hf and 2 Si": 1, "Hf to 1 Si": 1, "Hf to 2 Hf and 2 Si": 1}, "bonds_to_the_slab_Å": {"C–Hf": "2.51 to 2.75", "Hf–Hf": "3.00 to 3.56", "Hf–Si": "2.54 to 3.23", "H–Hf": "2.18 to 2.34"}, "to_the_nearest_other_copy_Å": "2.31 to 3.23", "contacts_of_bonding_length_between_copies": {"C–Hf": 8, "H–Hf": 4, "Hf–Hf": 7}, "mean_bader_charge_e": 0.29, "work_function_eV": 3.13, "largest_move_of_a_slab_atom_Å": 0.38, "structure_Å": "Hf 14.26 5.26 2.13; C 11.86 4.90 2.25; C 12.48 4.01 3.21; C 13.02 4.83 4.25; C 12.75 6.19 3.95; C 12.01 6.24 2.74; Hf 2.22 3.64 2.06; C 2.05 4.45 4.44; C 3.39 4.03 4.33; C 4.04 4.86 3.37; C 3.09 5.79 2.88; C 1.81 5.50 3.48; Hf 7.89 0.94 1.53; C 7.08 3.06 2.53; C 6.67 2.02 3.41; C 7.83 1.46 4.01; C 8.96 2.15 3.49; C 8.51 3.14 2.59; Hf 14.76 8.46 1.52; C 14.45 10.60 2.77; C 14.10 9.50 3.66; C 15.26 8.76 3.98; C 16.35 9.24 3.23; C 15.89 10.37 2.44; Hf 0.90 12.71 3.05; C 2.42 13.54 4.77; C 2.49 12.12 4.82; C 1.24 11.64 5.29; C 0.39 12.75 5.51; C 1.13 13.92 5.22; Hf -0.53 2.19 1.64; C -0.81 0.73 3.73; C -0.28 -0.21 2.73; C 0.96 0.53 2.17; C 1.23 1.71 3.09; C 0.09 1.74 4.01; Hf 6.55 9.37 1.62; C 8.33 8.53 3.20; C 8.04 7.54 2.21; C 6.70 7.06 2.47; C 6.17 7.80 3.55; C 7.19 8.70 4.01; Hf 10.18 12.06 1.60; C 10.62 13.43 3.61; C 9.30 12.94 3.81; C 9.36 11.53 3.98; C 10.72 11.14 3.85; C 11.51 12.32 3.66; Hf 7.13 12.41 2.11; C 5.91 11.92 4.19; C 5.62 13.29 3.97; C 4.92 13.43 2.75; C 4.75 12.12 2.18; C 5.39 11.15 3.08"}}, {"copies": 10, "per_nm²": 4.7, "each_further_copy_eV": {"rev-vdW-DF2": 6.27, "r²SCAN+rVV10": 6.94, "optB88-vdW": 6.1, "RPBE": 8.18, "range": "2.08 eV, 30% of their mean size (0.84 eV without RPBE)", "signs": "agree"}, "mean_of_all_copies_eV": {"rev-vdW-DF2": 4.61, "r²SCAN+rVV10": 5.22, "optB88-vdW": 4.57, "RPBE": 6.37}, "in_rev-vdW-DF2": {"copies_by_their_bonds": {"C to 1 Hf; Hf to 3 Hf and 2 Si": 2, "Hf to 3 Hf and 2 Si": 2, "Hf to 2 Hf and 2 Si": 2, "C to 1 Hf; H to 1 Hf; Hf to 2 Hf and 1 Si": 2, "Hf to 1 Si": 2}, "bonds_to_the_slab_Å": {"C–Hf": "2.56 to 2.78", "Hf–Hf": "3.08 to 3.80", "Hf–Si": "2.54 to 3.31", "H–Hf": "2.31"}, "to_the_nearest_other_copy_Å": "2.34 to 2.61", "contacts_of_bonding_length_between_copies": {"C–Hf": 12, "Hf–Hf": 8, "H–Hf": 2}, "mean_bader_charge_e": 0.25, "work_function_eV": 3.14, "largest_move_of_a_slab_atom_Å": 0.38, "structure_Å": "Hf -0.54 2.11 1.62; C -0.91 0.60 3.66; C -0.33 -0.31 2.67; C 0.94 0.43 2.19; C 1.14 1.62 3.13; C -0.04 1.62 4.00; Hf 7.67 1.17 1.51; C 7.22 3.28 2.75; C 6.79 2.13 3.56; C 7.94 1.42 4.00; C 9.09 1.91 3.34; C 8.72 3.09 2.56; Hf 6.59 9.42 1.62; C 6.22 7.91 3.66; C 6.81 7.01 2.67; C 8.07 7.75 2.19; C 8.28 8.93 3.13; C 7.09 8.93 4.00; Hf 14.80 8.48 1.51; C 14.36 10.59 2.75; C 13.93 9.44 3.56; C 15.08 8.73 4.00; C 16.23 9.22 3.34; C 15.85 10.40 2.56; Hf 9.30 10.86 2.08; C 8.94 12.73 3.52; C 9.21 11.66 4.44; C 10.56 11.26 4.27; C 11.16 12.11 3.30; C 10.19 13.04 2.87; Hf 2.16 3.55 2.08; C 2.07 4.35 4.44; C 3.41 3.95 4.28; C 4.03 4.79 3.31; C 3.05 5.72 2.87; C 1.80 5.42 3.52; Hf 14.24 5.19 2.12; C 11.79 4.92 2.27; C 12.39 4.02 3.23; C 13.00 4.83 4.24; C 12.80 6.20 3.90; C 12.04 6.26 2.71; Hf 6.75 12.50 2.12; C 5.51 12.14 4.24; C 5.32 13.51 3.90; C 4.55 13.58 2.71; C 4.30 12.23 2.27; C 4.90 11.34 3.23; Hf 0.84 12.62 3.20; C 2.26 13.13 5.13; C 1.93 11.75 5.22; C 0.53 11.66 5.46; C 0.00 12.98 5.52; C 1.08 13.88 5.34; Hf 8.33 5.31 3.20; C 9.41 4.44 5.22; C 8.01 4.35 5.46; C 7.49 5.67 5.52; C 8.57 6.57 5.34; C 9.75 5.82 5.14"}}, {"copies": 12, "per_nm²": 5.6, "each_further_copy_eV": {"rev-vdW-DF2": 9.1, "r²SCAN+rVV10": 9.68, "optB88-vdW": 9.2, "RPBE": 12.34, "range": "3.24 eV, 32% of their mean size (0.58 eV without RPBE)", "signs": "agree"}, "mean_of_all_copies_eV": {"rev-vdW-DF2": 5.36, "r²SCAN+rVV10": 5.97, "optB88-vdW": 5.34, "RPBE": 7.37}, "in_rev-vdW-DF2": {"copies_by_their_bonds": {"C to 1 Hf; H to 1 Hf; Hf to 3 Hf and 2 Si": 3, "Hf to 1 Hf and 1 Si": 2, "Hf to 1 Si": 2, "C to 1 Hf; H to 1 Hf (×2); Hf to 2 Hf and 1 Si": 1, "C to 1 Hf; Hf to 2 Hf and 1 Si": 1, "C to 1 Hf; H to 1 Hf; Hf to 2 Hf and 1 Si": 1, "Hf to 2 Hf and 1 Si": 1, "C to 1 Hf; H to 1 Hf; Hf to 2 Hf and 2 Si": 1}, "bonds_to_the_slab_Å": {"C–Hf": "2.46 to 2.66", "Hf–Hf": "2.99 to 3.78", "Hf–Si": "2.60 to 3.29", "H–Hf": "2.09 to 2.29"}, "to_the_nearest_other_copy_Å": "2.18 to 2.59", "contacts_of_bonding_length_between_copies": {"Hf–Hf": 9, "C–Hf": 24, "H–Hf": 9}, "mean_bader_charge_e": 0.16, "work_function_eV": 2.99, "largest_move_of_a_slab_atom_Å": 0.26, "structure_Å": "Hf 14.42 4.69 2.12; C 13.05 5.69 3.85; C 12.72 7.04 3.31; C 11.92 6.76 2.06; C 12.04 5.26 1.83; C 12.38 4.62 3.13; Hf 10.60 11.56 1.85; C 11.60 11.23 4.12; C 12.18 10.40 3.12; C 12.83 11.28 2.12; C 12.68 12.72 2.65; C 11.75 12.57 3.78; Hf 0.40 13.23 2.81; C 0.96 13.40 5.51; C 2.02 12.89 4.73; C 1.58 11.68 4.12; C 0.22 11.49 4.50; C -0.15 12.56 5.35; Hf 3.17 4.23 1.71; C 4.09 4.00 4.02; C 4.63 3.07 3.05; C 5.39 3.89 2.06; C 5.31 5.32 2.53; C 4.41 5.31 3.66; Hf 3.09 1.07 2.06; C 1.84 1.94 3.71; C 1.15 3.13 3.10; C -0.04 2.43 2.32; C 0.62 1.11 1.94; C 1.21 0.69 3.27; Hf 6.51 12.40 2.18; C 5.34 13.09 4.15; C 5.30 14.30 3.44; C 4.39 14.18 2.30; C 4.26 12.70 2.06; C 4.66 12.03 3.37; Hf 12.38 2.35 3.22; C 12.83 3.10 5.65; C 13.75 2.07 5.36; C 13.01 0.88 5.14; C 11.64 1.18 5.31; C 11.52 2.56 5.59; Hf 10.15 8.11 2.11; C 9.27 9.20 3.87; C 8.93 10.60 3.40; C 7.61 10.46 2.63; C 7.26 9.01 2.55; C 8.22 8.25 3.40; Hf 7.69 6.23 2.51; C 8.58 5.82 5.01; C 9.59 5.66 4.03; C 9.22 4.55 3.21; C 7.96 4.09 3.65; C 7.56 4.88 4.76; Hf 7.87 0.79 1.67; C 8.60 0.06 4.11; C 8.94 -0.81 3.01; C 9.87 -0.05 2.12; C 10.05 1.31 2.75; C 9.11 1.32 3.88; Hf -0.18 7.81 1.92; C 1.32 6.47 3.06; C 2.05 7.38 2.12; C 1.95 8.72 2.71; C 1.25 8.60 3.94; C 0.93 7.27 4.19; Hf 5.30 9.77 3.17; C 5.56 8.10 5.06; C 4.18 8.46 5.04; C 4.07 9.81 5.45; C 5.38 10.29 5.72; C 6.30 9.24 5.47"}}], "denser_layers": "The search stopped once further copies bound over 3.5 eV more weakly than a lone one on PET-MAD. Beyond 10 in the cell further copies bind over 3.5 eV more weakly than a lone one in rev-vdW-DF2, so those rows are forced packings. A real layer may saturate well before that.", "unevenness": "In rev-vdW-DF2 these counts lie above patches of a thinner and a denser layer: 3 (0.14 eV a cell), 4 (0.31 eV a cell), 5 (0.47 eV a cell), 6 (0.39 eV a cell). Either the copies gather into islands, or the cell or the search missed a lower arrangement.", "lower_structures": ["In rev-vdW-DF2, with 12 in the cell, a start in which a copy broke up ended 3.18 eV a cell lower, so that layer is at best metastable."], "whether_the_methods_agree_on_further_copies": {"margin_eV": 0.05, "on_each_member's_sign": {"agree": 10, "disagree": 0}, "on_each_pair's_order": {"agree": 30, "disagree": 14, "too_close_to_tell": 1}}, "run_times": ["a search for a fragment's layers with the learned potential PET-MAD (228 atoms): 6,972 s on 16 vCPUs (Intel Xeon).", "anneals by molecular dynamics, and relaxations with a learned potential, and not DFT, 10 runs (107 to 228 atoms): 99 to 156 s each on one shared H100.", "relaxations with a learned potential, and not DFT, 10 runs (107 to 228 atoms): 2 to 8 s each on one shared H100.", "rev-vdW-DF2 relaxation of a slab in our DFT code, 37 runs (96 to 206 atoms): 89 to 9,793 s each on 16 vCPUs (AMD EPYC, Intel Xeon).", "rev-vdW-DF2 single point on a slab in our DFT code, with a search for lower electronic states, 12 runs (96 to 228 atoms): 130 to 1,667 s each on 16 vCPUs (AMD EPYC, Intel Xeon).", "r²SCAN+rVV10 single point on a slab in our DFT code, with a search for lower electronic states, 11 runs (96 to 228 atoms): 267 to 947 s each on 16 vCPUs (AMD EPYC, Intel Xeon).", "optB88-vdW single point on a slab in our DFT code, with a search for lower electronic states, 11 runs (96 to 228 atoms): 100 to 327 s each on 16 vCPUs (AMD EPYC, Intel Xeon).", "RPBE single point on a slab in our DFT code, with a search for lower electronic states, 11 runs (96 to 228 atoms): 65 to 719 s each on 16 vCPUs (AMD EPYC, Intel Xeon).", "a run of our DFT code that needed more memory, 3 runs (195 to 206 atoms): 3,369 to 4,010 s each on 16 vCPUs (AMD EPYC).", "rev-vdW-DF2 relaxation of a slab in our DFT code, 7 runs (195 to 228 atoms): 670 to 4,316 s each on 32 vCPUs (AMD EPYC, Intel Xeon)."]}